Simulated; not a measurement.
{"formula": "LiTl2AlF6", "space_group": "Fm-3m", "property": "Bader charges", "method": {"name": "r²SCAN, with Bader's analysis of the density", "program": "our DFT code", "known_error": "In our tests on over 100 crystals, our DFT code's and VASP's mean charges of an element differed by 0.01 e in the median, and by about 0.3 e at most, in perchlorates, where our DFT code's match a calculation with all the electrons."}, "notes": ["A Bader charge is not an oxidation state: in a salt it's usually smaller, and in an alloy it also counts how the atoms share the space.", "Our own script averages the atoms' charges, and gives any maximum of the density on a bond between two like atoms of a non-metal or metalloid to those atoms.", "The values leave out spin–orbit coupling.", "The remaining notes are on the crystal's structure and ground state.", "Without spin–orbit coupling, the gap in r²SCAN of a halide of Tl or Pb is typically about 10% too narrow.", "With spin–orbit coupling a gap in r²SCAN is usually too narrow, so it needn't be nearer the real one than the gap without."], "caution": "The crystal's structure or ground state is in some doubt; see the notes after the results.", "values": {"mean_charges_e": {"Li": 0.94, "Tl": 0.88, "Al": 2.63, "F": -0.89}, "mean_basin_volumes_Å3": {"Li": 3.7, "Tl": 23.8, "Al": 3.1, "F": 13.4}}, "structure": {"cell": {"a": 8.141}, "sites": [["Li", "4a", 0, 0, 0], ["Tl", "8c", 0.25, 0.25, 0.25], ["Al", "4b", 0.5, 0.5, 0.5], ["F", "24e", 0.2745, 0, 0]], "relaxed_in": "r²SCAN", "starting_structure": "a calculated one from the Alexandria database"}, "ground_state": {"method": "r²SCAN", "program": "our DFT code", "energy_above_hull_meV_per_atom": 21, "magnetic_order": "none"}, "notes_on_the_results": {"notes": ["The remaining notes are on the crystal's structure and ground state.", "The crystal lies 21 meV per atom above another structure of this formula, one from our own calculations in space group R-3m."]}, "run_times": {"this_property": ["Our DFT code, r²SCAN single point with Bader charges (10 atoms, 7×7×7 k-mesh): 7 s on 4 vCPUs (Intel Xeon)."]}}